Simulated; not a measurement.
{"formula": "ScCo8", "space_group": "I4/mmm", "property": "optical response and colour of a metal", "method": {"name": "r²SCAN", "program": "dft", "known_error": "In our tests on 21 metals, its reflectance near 633 nm missed the measured one by 4 percentage points in the median, but by 19 to 28 in copper, TiN and AuAl₂, and in an earlier test by 38 in VN."}, "notes": ["The spectrum is that of independent particles, without local fields or spin–orbit coupling. The free electrons' damping isn't calculated, but taken as 0.1 eV. The transitions between bands are smeared by 0.1 eV, and their lifetimes, which would smooth peaks and dips, are left out.", "A reflectance is a flat surface's at normal incidence, and the colour is that of its mirror reflection in daylight. They and ε are means over polarisations. The film is free-standing and has that mean ε, and the sunlight is AM1.5G. The sphere is far smaller than the wavelength, and a value for a range is a mean over photon energy.", "These are the figures of the magnetic order that is given, and can change much with that order. The plasma energy and colour can be far off if the moments are false.", "The lowest plasmon is taken as the first energy at which ε₁ rises through zero with an ε₂ under 2, or under 5 if that zero is sharp. The strongest peak of energy loss can lie far higher. Over 8 eV ε₁ often grazes zero, so the plasmon can be many eV wide, and another zero could have counted. Its energy hasn't been tested against measurement.", "The remaining notes are on the crystal's structure and ground state.", "r²SCAN puts the magnetic metals Cr, Fe and Co too low in energy beside many of their compounds, so one that has been made can seem unstable, most of all where that element is among its competing phases.", "r²SCAN can give a metal moments that are too large, or that the real one lacks, and can choose the wrong order."], "values": {"unscreened_plasma_energy_of_free_electrons_eV": 4.31, "least_unscreened_plasma_energy_over_polarisations_eV": 4.12, "polarisation_of_plasmon_and_onset": "along c", "lowest_plasmon_eV": 12.05, "interband_onset_eV": null, "reflectance_percent": {"450 nm": 57, "550 nm": 58, "633 nm": 61, "650 nm": 62}, "permittivity_at_633_nm": {"ε1": -6.1, "ε2": 23}, "interband_ε2": {"0.5 eV": 86, "0.75 eV": 71, "1 eV": 56, "1.25 eV": 44, "1.5 eV": 34, "2 eV": 23, "3 eV": 17, "5 eV": 6.0}, "plasmonic_quality_−ε1/ε2_at_633_nm": 0.26, "colour_CIELAB": {"L*": 81, "a*": 1, "b*": 1, "C*": 2}, "sunlight_absorbed_by_an_opaque_piece_percent": 35, "daylight_through_a_10_nm_film_percent": 19, "width_of_hyperbolic_range_eV": 0.0, "absorption_of_a_small_sphere_in_water_um2_per_um3": {"400 to 700 nm": 13, "700 to 1350 nm": 3.7}, "mean_interband_ε2_from_800_to_2500_nm": 56}, "structure": {"cell": {"a": 7.657, "c": 3.606}, "sites": [["Sc", "2a", 0, 0, 0], ["Co", "8h", 0.3206, 0.3206, 0], ["Co", "8i", 0.3453, 0, 0]], "relaxed_in": "r²SCAN", "starting_structure": "a calculated one from the Alexandria database"}, "ground_state": {"method": "r²SCAN", "program": "dft", "energy_above_hull_meV_per_atom": 86, "magnetic_order": "ferromagnetic"}, "notes_on_the_results": {"notes": ["The free electrons' plasma energy is 4.31 eV (4.1 across c and 4.7 along c). The plasmon is given for light polarised along c, where the crystal conducts best. With the transitions between bands, the lowest plasmon lies at 12.05 eV, where that polarisation's ε₁ rises through zero and ε₂, with the free electrons' part, is 1.6.", "For light polarised along c, the ε₂ of the transitions between bands is already over 1 at 0.3 eV, the lowest energy that is looked at, so no onset is given. A clear window, in which it stays under 1 just above the plasmon, is looked for only where the plasmon lies under 5 eV.", "The absorption of a small sphere of it in water has no strong, clear peak between 0.5 and 5 eV, but rises to 89 μm² per μm³ by 5 eV. The sphere's plasmon needs ε₁ near −3.5 and a small ε₂.", "From 0.61 eV to 0.67 eV, ε₁ is negative for one polarisation and positive for another. But to count as hyperbolic it has to be larger in size than ε₂ in both, and no such range is 0.05 eV wide. Within that stretch it comes nearest at 0.64 eV, where ε is 0.82 + 88i across c and −33 + 65i along c."]}, "run_times": {"this_property": ["r²SCAN single point with independent-particle optics (9 atoms, 1,029 k-points, 161 bands, k·p interpolation between the k-points, spin-polarised): 2.1 min on 16 vCPUs (Intel Xeon)."]}}